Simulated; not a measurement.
{"formula": "TaSbSe4", "space_group": "C2/m", "property": "electric field gradients and quadrupole couplings", "method": {"name": "r²SCAN+rVV10", "program": "dft", "known_error": "In our tests on 74 crystals, 83 quadrupole couplings of various elements lay typically 10% from the measured ones, and within 25% four times in five, though small ones can be far off."}, "notes": ["The gradients are for atoms at rest. Vzz is the tensor's principal value of largest size. A coupling is the size of eQVzz/h, for the isotope's tabulated quadrupole moment Q (Stone, IAEA, INDC(NDS)-0833, 2021). A site's number counts its element's sites in the structure's order.", "Spin–orbit coupling is left out, which can move the gradients at and beside Ta and Sb. In our tests it moved some heavy elements' by next to nothing, and Bi's in Bi₂Se₃ by over half."], "caution": "Some of these results are doubtful; see the notes after them.", "structure": {"cell": {"a": 13.728, "b": 3.722, "c": 6.811, "beta": 118.04}, "sites": [["Ta", "2a", 0, 0, 0], ["Sb", "2d", 0, 0.5, 0.5], ["Se", "4i", 0.1277, 0, 0.8211], ["Se", "4i", 0.3758, 0, 0.7262]], "relaxed_in": "r²SCAN+rVV10", "starting_structure": "a calculated one from the Alexandria database"}, "values": {"sites": {"Ta": {"Vzz_1e21_V_per_m2": -15.5, "asymmetry": 0.68, "isotope": "181Ta", "quadrupole_coupling_size_MHz": 1184, "highest_NQR_line_MHz": 241}, "Sb": {"Vzz_1e21_V_per_m2": 5.46, "asymmetry": 0.17, "Vzz_axis": "along c", "isotope": "121Sb", "quadrupole_coupling_size_MHz": 71.7, "highest_NQR_line_MHz": 21.4}, "Se1": {"Vzz_1e21_V_per_m2": -17.7, "asymmetry": 0.51}, "Se2": {"Vzz_1e21_V_per_m2": 12.3, "asymmetry": 0.57}}}, "ground_state": {"method": "r²SCAN+rVV10", "program": "dft", "energy_above_hull_meV_per_atom": 21, "magnetic_order": "none"}, "notes_on_the_results": {"notes": ["By Löwdin's projections, Sb's p orbital along the axis of Vzz holds 0.79 electrons, and the two across it 0.83 each on average. These counts move charge from anions to cations, so they compare only between sites with like neighbours, and to about 0.03 electron. In our tests an imbalance of under 0.2 electron followed the gradient poorly.", "At Ta, Se1 and Se2, a coarser mesh of k-points may change the gradient by up to a quarter, or by 0.04 × 10²¹ V/m² where it is small."]}, "run_times": {"this_property": ["r²SCAN+rVV10 single point with electric field gradients, 2 runs (6 atoms): 17 s (1,296 k-points) and 33 s (2,916 k-points) on 16 vCPUs (AMD EPYC).", "r²SCAN+rVV10 single point (6 atoms, 648 k-points): 14 s on 16 vCPUs (AMD EPYC).", "Together these used 17 vCPU-minutes."]}}